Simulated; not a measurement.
{"formula": "Ti3AlC2", "space_group": "P6_3/mmc", "property": "the optical frequencies, with the atoms that move in each", "method": {"name": "lattice dynamics at Γ, starting from the crystal as relaxed in RPBE", "program": "our DFT code", "run_in": "RPBE", "as_run": ["Our DFT code calculated the vibrations at Γ by perturbation theory in RPBE, for the relaxed crystal."], "in_general": "The harmonic frequencies at the zone centre of the primitive cell are calculated in the ground state's own method and magnetic order, for a metal or an insulator. They leave out the longitudinal shift, anharmonicity and the rest of the zone, so they can't show that a crystal is stable. Against 15 or more crystals' measurements, r²SCAN's and HSE06's highest frequency was typically 2 or 3% off, more if soft. Our DFT code gives the force constants, or VASP the forces on displaced atoms, from which our own scripts take them. The scripts impose the crystal's symmetry and the acoustic sum rule, and find the modes."}, "notes": ["Our DFT code calculated the vibrations at Γ by perturbation theory in RPBE, for the relaxed crystal."], "structure": {"cell": {"a": 3.098, "c": 18.798}, "sites": [["Ti", "2a", 0, 0, 0], ["Ti", "4f", "1/3", "2/3", 0.1266], ["Al", "2b", 0, 0, 0.25], ["C", "4f", "1/3", "2/3", 0.5693]], "relaxed_in": "RPBE", "starting_structure": "a calculated one from the Materials Project"}, "values": {"lowest_optical_vibration_at_Γ_in_cm⁻¹": 73, "highest_vibration_at_Γ_without_the_longitudinal_shift_in_cm⁻¹": 643}, "notes_on_the_results": {"notes": ["Optical vibrations at Γ in cm⁻¹, each with the element that has the largest share of its kinetic energy: 73 (×2, 86% Ti), 112 (87% Ti), 122 (×2, 65% Al), 160 (×2, 85% Al), 176 (×2, 92% Ti), 192 (49% Ti), 192 (×2, 59% Ti), 263 (93% Ti), 269 (×2, 100% Ti), 270 (×2, 98% Ti), 276 (76% Al), 327 (53% Al), 380 (96% Ti), 394 (86% Ti), 528 (83% C), 537 (83% C), 604 (×2, 92% C), 605 (×2, 92% C), 605 (×2, 85% C), 606 (×2, 86% C), 639 (93% C), 643 (93% C).", "Each element's frequency in cm⁻¹, if one of its atoms moved in every primitive cell, all in step, with the other atoms held, as a root mean square over sites and directions: Ti 272, Al 199 and C 568. That leaves out the forces between an atom and its own copies, the nearest 3.1 Å away, so an atom that moved alone could be far faster. The root mean square of all the frequencies at Γ, with the three acoustic ones as zero, is 389 cm⁻¹."]}, "run_times": {"this_calculation": ["Our DFT code, RPBE DFPT Γ-point phonons with their ground state (12 atoms, 768 k-points): 2.0 min on 16 vCPUs (Intel Xeon)."]}}